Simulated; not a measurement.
{"formula": "Mn3Ga2Al", "space_group": "Cmmm", "property": "relaxed structure and formation energy", "method": {"name": "r²SCAN", "program": "dft", "known_error": "On magnetic metals in our tests, it missed measured formation enthalpies by 0.08 eV per atom and volumes by 2% on average. Its competing phases and elements may have used one too. Put on one zero, their energies agreed within 0.13 meV per atom in nine of ten, but about one magnetic run in fifty ended in another state."}, "notes": ["A learned potential took the relaxation's first steps, and DFT finished it. No distortion of lower symmetry was looked for, except any that an order of spins or orbitals brings, so the crystal may be unstable against one.", "The hull is built from a list of measured and predicted phases of these elements, in the same method. Most of those were relaxed by a learned potential and then loosely by DFT, which in a few left the potential's cell as it was.", "In our tests the cohesive energies of 22 transition metals missed by 0.4 eV per atom on average, and a compound carries its elements' errors in proportion.", "The states at the Fermi level are averaged over about 0.1 eV.", "A label such as Mn1 counts that element's sites, in the structure's order.", "Our list of phases has no other structure of this formula, so none was compared.", "r²SCAN can give a metal moments that are too large, or that the real one lacks, and can choose the wrong order.", "r²SCAN's large moments on Mn made several metals' volumes over 5% too large in our tests."], "caution": "Some of these results are doubtful; see the notes after them.", "values": {"formation_energy_eV_per_atom": -0.268, "energy_above_hull_meV_per_atom": 0, "cohesive_energy_eV_per_atom": 3.43, "band_gap_eV": 0.0, "states_at_fermi_level_per_eV_per_atom": 0.34, "unenhanced_sommerfeld_coefficient_mJ_per_K2_per_mol_of_atoms": 0.79, "density_g_per_cm3": 6.54, "volume_Å3_per_atom": 14.03, "magnetic_order": "antiferromagnetic", "kind_of_order_is_decided_in_this_method": true, "net_moment_μB_per_formula_unit": 0.0, "dimensions_of_bonding": 3, "is_polar": false, "nearest_neighbours_Å": {"Mn–Ga": 2.66, "Mn–Al": 2.68}, "neighbours": {"Mn1": "4 Ga at 2.66 Å, 4 Al at 2.68 Å and 4 Mn at 2.78 Å [cuboctahedron]", "Mn2": "6 Ga (4 at 2.68 and 2 at 2.69 Å), 2 Al at 2.68 Å and 4 Mn (2 at 2.77 and 2 at 2.78 Å) [cuboctahedron]", "Ga": "8 Mn (2 at 2.66, 4 at 2.68 and 2 at 2.69 Å), 2 Al at 2.76 Å and 2 Ga at 2.81 Å [cuboctahedron]", "Al": "8 Mn at 2.68 Å and 4 Ga at 2.76 Å [cuboctahedron]"}, "shortest_distances_of_other_pairs_Å": {"Al–Al": 3.64}, "lowest_mixture_of_other_formulas": [{"formula": "Mn2GaAl", "space_group": "Pmmm", "share_of_atoms": 0.667, "formation_energy_eV_per_atom": -0.284, "structure_is_by_analogy": true}, {"formula": "MnGa", "space_group": "P4/mmm", "share_of_atoms": 0.333, "formation_energy_eV_per_atom": -0.236, "structure_is_from": "the Materials Project"}], "energy_above_that_mixture_meV_per_atom": 0}, "structure": {"cell": {"a": 3.924, "b": 11.778, "c": 3.641}, "sites": [["Mn", "2a", 0, 0, 0], ["Mn", "4i", 0, 0.3328, 0], ["Ga", "4j", 0, 0.1646, 0.5], ["Al", "2c", 0.5, 0, 0.5]], "relaxed_in": "r²SCAN", "before_relaxation": {"source": "a calculated one from the Alexandria database", "space_group": "Cmmm", "cell": {"a": 3.832, "b": 11.5, "c": 3.631}, "sites": [["Mn", "2a", 0, 0, 0], ["Mn", "4i", 0, 0.3331, 0], ["Ga", "4j", 0, 0.1649, 0.5], ["Al", "2c", 0.5, 0, 0.5]]}}, "notes_on_the_results": {"notes": ["The formation energy is relative to antiferromagnetic δ-Mn (lower in r²SCAN than its usual form), α-Ga and fcc Al.", "Against the structure on which the magnetic orders were first compared, the lowest one's relaxation strains the crystal by up to 3.3%."]}, "run_times": {"relaxation_and_ground_state": ["The learned potential PET-OMat, first guess at the structure, which DFT may not use (6 atoms): 14 s on 4 vCPUs (Intel Xeon).", "r²SCAN single point, 6 runs (6 atoms): from 7 s (120 k-points, spin-polarised) to 21 s (1,080 k-points, spin-polarised) on 4 vCPUs (AMD EPYC), summing to 71 s.", "r²SCAN single point, 12 runs (12 atoms, spin-polarised): from 6 s to 13 s (both of those: 288 k-points, light settings) on 16 vCPUs (AMD EPYC), summing to 95 s.", "r²SCAN relaxation, 5 runs (spin-polarised): from 10 s (6 atoms, 480 k-points, 6 steps) to 35 s (12 atoms, 288 k-points, 18 steps) on 16 vCPUs (AMD EPYC), summing to 82 s.", "r²SCAN single point with band energies (12 atoms, 540 k-points, bands at 204 k-points, spin-polarised): 16 s on 16 vCPUs (AMD EPYC).", "Together these used 57 vCPU-minutes."]}}